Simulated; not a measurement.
{"formula": "C4H12F10N2Th2", "space_group": "P2_1/c", "property": "electric field gradients and quadrupole couplings", "method": {"name": "r²SCAN+rVV10", "program": "dft", "known_error": "In our tests on 74 crystals, 83 quadrupole couplings of various elements lay typically 10% from the measured ones, and within 25% four times in five, though small ones can be far off."}, "notes": ["The gradients are for atoms at rest. Vzz is the tensor's principal value of largest size. A coupling is the size of eQVzz/h, for the isotope's tabulated quadrupole moment Q (Stone, IAEA, INDC(NDS)-0833, 2021). A site's number counts its element's sites in the structure's order.", "Spin–orbit coupling is left out, which can move the gradients at and beside Th. In our tests it moved some heavy elements' by next to nothing, and Bi's in Bi₂Se₃ by over half.", "We haven't compared a gradient at Th with measurement, so the known error doesn't cover it.", "Our tests had no ²H, and no ¹⁴N in a molecule. Where water or a CH₃, NH₃ or NH₄ group turns, a measured coupling is an average, and can be far smaller.", "The remaining notes are on the crystal's structure and ground state.", "The gap in r²SCAN+rVV10 is typically 20 to 30% too narrow, by our tests.", "With spin–orbit coupling a gap in r²SCAN+rVV10 is usually too narrow, so it needn't be nearer the real one than the gap without."], "caution": "Some of these results are doubtful; see the notes after them.", "structure": {"cell": {"a": 8.835, "b": 7.208, "c": 8.928, "beta": 104.89}, "sites": [["N", "4e", 0.0822, 0.1627, 0.071], ["H", "4e", 0.0061, 0.7389, 0.9657], ["H", "4e", -0.0023, 0.0869, 0.2639], ["H", "4e", 0.1295, 0.5727, 0.7124], ["H", "4e", 0.149, 0.1921, 0.864], ["H", "4e", 0.184, 0.2274, 0.133], ["H", "4e", 0.2117, 0.513, 0.4636], ["Th", "4e", 0.4289, 0.6466, 0.1544], ["C", "4e", 0.0303, 0.0188, 0.1677], ["C", "4e", 0.1126, 0.0801, 0.9281], ["F", "4e", 0.1631, 0.6443, 0.0816], ["F", "4e", 0.3492, 0.1539, 0.7377], ["F", "4e", 0.3624, 0.0777, 0.4555], ["F", "4e", 0.3753, 0.5342, 0.676], ["F", "4e", 0.388, 0.7038, 0.4031]], "relaxed_in": "r²SCAN+rVV10", "starting_structure": "a measured one from the Crystallography Open Database"}, "values": {"sites": {"N": {"Vzz_1e21_V_per_m2": -2.53, "asymmetry": 0.86, "Vzz_axis": "at 30° to the line to its nearest atom, an H", "isotope": "14N", "quadrupole_coupling_size_MHz": 1.25, "highest_NQR_line_MHz": 1.21}, "H1": {"Vzz_1e21_V_per_m2": 2.35, "asymmetry": 0.04, "isotope": "2H", "quadrupole_coupling_size_MHz": 0.163, "highest_NQR_line_MHz": 0.124}, "H2": {"Vzz_1e21_V_per_m2": 2.63, "asymmetry": 0.08, "isotope": "2H", "quadrupole_coupling_size_MHz": 0.182, "highest_NQR_line_MHz": 0.14}, "H3": {"Vzz_1e21_V_per_m2": 2.65, "asymmetry": 0.08, "isotope": "2H", "quadrupole_coupling_size_MHz": 0.183, "highest_NQR_line_MHz": 0.141}, "H4": {"Vzz_1e21_V_per_m2": 2.79, "asymmetry": 0.08, "isotope": "2H", "quadrupole_coupling_size_MHz": 0.193, "highest_NQR_line_MHz": 0.148}, "H5": {"Vzz_1e21_V_per_m2": 2.49, "asymmetry": 0.05, "isotope": "2H", "quadrupole_coupling_size_MHz": 0.172, "highest_NQR_line_MHz": 0.131}, "H6": {"Vzz_1e21_V_per_m2": 2.64, "asymmetry": 0.05, "isotope": "2H", "quadrupole_coupling_size_MHz": 0.183, "highest_NQR_line_MHz": 0.139}, "Th": {"Vzz_1e21_V_per_m2": 16.0, "asymmetry": 0.51, "isotope": "229Th", "quadrupole_coupling_size_MHz": 1202, "highest_NQR_line_MHz": 345}, "C1": {"Vzz_1e21_V_per_m2": 3.85, "asymmetry": 0.36}, "C2": {"Vzz_1e21_V_per_m2": 3.96, "asymmetry": 0.41}, "F1": {"Vzz_1e21_V_per_m2": 3.19, "asymmetry": 0.45}, "F2": {"Vzz_1e21_V_per_m2": -3.31, "asymmetry": 0.46}, "F3": {"Vzz_1e21_V_per_m2": -3.63, "asymmetry": 0.68}, "F4": {"Vzz_1e21_V_per_m2": 4.0, "asymmetry": 0.76}, "F5": {"Vzz_1e21_V_per_m2": 5.16, "asymmetry": 0.38}}}, "ground_state": {"method": "r²SCAN+rVV10", "program": "dft", "energy_above_hull_meV_per_atom": 47, "magnetic_order": "none"}, "notes_on_the_results": {"notes": ["By Löwdin's projections, N's p orbital along the axis of Vzz holds 1.42 electrons, and the two across it 1.27 each on average. These counts move charge from anions to cations, so they compare only between sites with like neighbours, and to about 0.03 electron. In our tests an imbalance of under 0.2 electron followed the gradient poorly.", "Where the asymmetry is near 1, Vzz's sign and axis say little.", "The remaining notes are on the crystal's structure and ground state.", "The ground state's band edges weren't searched for again with spin–orbit coupling, so its gap with that may be too wide."]}, "run_times": {"this_property": ["r²SCAN+rVV10 single point with electric field gradients (60 atoms, 80 k-points): 24 s on 16 vCPUs (AMD EPYC).", "r²SCAN+rVV10 single point (60 atoms, 80 k-points): 42 s on 16 vCPUs (AMD EPYC).", "Together these used 18 vCPU-minutes."]}}